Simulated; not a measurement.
{"formula": "Ba5HfN4F2", "space_group": "Amm2", "property": "refractive index and optical absorption", "method": {"name": "r²SCAN by independent particles, moved to HSE06's gap, without excitons, local fields, phonons or spin–orbit coupling", "program": "dft", "known_error": "In our tests on 54 crystals with direct gaps over 1.2 eV, it missed the refractive index measured below the gap by 3% on average, while Abbe numbers were about a quarter too high, and absorption near the edge was often only half the measured."}, "notes": ["The onsets share the error of HSE06's gap. In our tests on 150 semiconductors to which it gave 1 to 4 eV, HSE06 missed the measured gap by 0.3 eV on average, and was up to about 1 eV too narrow in ionic ones.", "The remaining notes are on the crystal's structure and ground state.", "The gap in r²SCAN is typically 20 to 30% too narrow, by our tests."], "caution": "Some of these results are doubtful; see the notes after them.", "values": {"refractive_index_at_long_wavelengths": 2.31, "electronic_permittivity": 5.32, "refractive_index_at_589_nm": 2.55, "refractive_index_at_589_nm_by_polarisation": {"along a": 2.57, "along b": 2.66, "along c": 2.41}, "birefringence_at_long_wavelengths": 0.071, "birefringence_at_589_nm": 0.251, "abbe_number": null, "onset_of_direct_absorption_at_1_per_μm_eV": 2.11, "onset_above_band_gap_eV": 0.37, "onset_of_direct_absorption_at_10_per_μm_eV": 3.02, "direct_absorption_at_589_nm_per_μm": 0.93, "efficiency_of_an_ideal_solar_cell_0.5_μm_thick_by_direct_absorption_percent": 16.7}, "structure": {"cell": {"a": 7.793, "b": 10.548, "c": 6.421}, "sites": [["Ba", "2a", 0, 0, 0], ["Ba", "8f", 0.2791, 0.1803, 0.4905], ["Hf", "2b", 0.5, 0, 0.0134], ["N", "4c", 0.2825, 0, 0.2024], ["N", "4e", 0.5, 0.1596, 0.8236], ["F", "4d", 0, 0.2124, 0.7636]], "relaxed_in": "r²SCAN", "starting_structure": "a calculated one from the Alexandria database"}, "ground_state": {"method": "r²SCAN", "program": "dft", "energy_above_hull_meV_per_atom": 36, "magnetic_order": "none"}, "notes_on_the_results": {"notes": ["Every transition is moved up by 0.54 eV, which makes the least direct gap 1.78 eV, as in HSE06. The band gap in HSE06 is 1.75 eV, and without phonons nothing is absorbed between the two.", "The transition across r²SCAN's least direct gap, at Γ, is forbidden or nearly so: its Kane energy 2|p|²/m is under 0.01 eV. The first transition at that point whose mean Kane energy is 1 eV or more lies 1.77 eV higher.", "Direct absorption that is under 1 per μm, but can still matter in a thick piece, begins at the least direct gap of 1.78 eV.", "Some polarisation reaches 1 per μm at 2.05 eV, and at 2.68 eV all of them do, a spread of 0.64 eV. By axis, it is first reached at 2.36 eV along a, 2.05 eV along b and 2.68 eV along c.", "Up to 9 eV, the mean ε₂, smoothed, has peaks of 5.5 at 4.4 eV and 5.9 at 5.9 eV.", "Light of 589 nm lies above the direct gap, so the index there is the real part of a complex one, which we haven't tested and which can change fast with the wavelength. The mean index rises by 0.1483 from 656 to 486 nm, for an Abbe number of 10.5, which doesn't count, since the crystal absorbs at or near those wavelengths.", "Sunlight (AM1.5G) offers 21.1 mA/cm² above the band gap of 1.75 eV, of which a film 500 nm thick on a mirror, with no reflection at its front, absorbs 12.6. With only the radiative loss of a perfect absorber with that gap, a film's efficiency would be 16.7%."]}, "run_times": {"this_property": ["HSE06 single point with band energies (12 atoms, 84 k-points, bands at 3 k-points): 47 s on 16 vCPUs (AMD EPYC).", "r²SCAN single point with independent-particle optics, 2 runs (12 atoms, 60 k-points): 26 s (1 k-point for the optics, 48 empty bands) and 11 min (80 empty bands) on 4 vCPUs (AMD EPYC).", "Together these used 57 vCPU-minutes."]}}